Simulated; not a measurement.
{"formula": "C15H13N5O", "space_group": "P-1", "property": "effective masses", "method": {"name": "r²SCAN+rVV10 without spin–orbit coupling or phonons, as the bare bands' conductivity masses, averaged over each edge's carriers at 300 K", "program": "The DFT code and BoltzTraP2 26.3.1"}, "notes": ["A carrier's mass is the harmonic mean over directions.", "The distance to the next band is the least at one k-point, among the states within 0.1 eV of the edge.", "A density-of-states mass gives the effective density of states at 300 K, and can lie under the conductivity mass where a band isn't parabolic.", "Values are capped at 50 mₑ. A heavier mass is only rough, and the interpolation's noise can make it far too light.", "Coordinates of k are in the reciprocal axes of the conventional cell.", "The remaining notes are on the crystal's structure and ground state.", "In a crystal of molecules, the gap in r²SCAN+rVV10 was typically 35 to 45% narrower than by G₀W₀ in our tests."], "values": {"electron_mass_mₑ": 12, "electron_masses_by_direction_mₑ": {"along a": 4.3, "at 29° from b": "over 50", "at 14° from the normal to the ab plane": "over 50"}, "electron_density_of_states_mass_mₑ": 10, "effective_density_of_conduction_states_at_300_K_per_cm3": 8.2e+20, "conduction_bottom_at": "zone-boundary point k = (0, 0.5, −0.5)", "distance_to_the_next_conduction_band_eV": 0.02, "hole_mass_mₑ": 20, "hole_masses_by_direction_mₑ": {"at 13° from [1−10]": 10, "at 9° from the normal to the ab plane": 25, "at 20° from the normal to the bc plane": "over 50"}, "hole_density_of_states_mass_mₑ": 11, "effective_density_of_valence_states_at_300_K_per_cm3": 8.6e+20, "valence_top_at": "zone-boundary point k = (0, 0, 0.5)", "distance_to_the_next_valence_band_eV": 0.01}, "structure": {"cell": {"a": 7.581, "b": 8.043, "c": 12.6, "alpha": 109.11, "beta": 92.03, "gamma": 115}, "sites": [["C", "2i", 0.0285, 0.0505, 0.1333], ["C", "2i", 0.0972, 0.5939, 0.7412], ["C", "2i", 0.0883, 0.5037, 0.2194], ["C", "2i", 0.19, 0.0683, 0.1632], ["C", "2i", 0.1882, 0.0802, 0.6622], ["C", "2i", 0.2413, 0.3799, 0.4806], ["C", "2i", 0.2432, 0.5158, 0.4589], ["C", "2i", 0.266, 0.4685, 0.9624], ["C", "2i", 0.2583, 0.6832, 0.4325], ["C", "2i", 0.2789, 0.6612, 0.3072], ["C", "2i", 0.3116, 0.8602, 0.3007], ["C", "2i", 0.3573, 0.7478, 0.1039], ["C", "2i", 0.3516, 0.2187, 0.6867], ["C", "2i", 0.3812, 0.0771, 0.1935], ["C", "2i", 0.4547, 0.6107, 0.2813], ["H", "2i", 0.0738, 0.6567, 0.6805], ["H", "2i", 0.0429, 0.9598, 0.6432], ["H", "2i", 0.1149, 0.968, 0.8959], ["H", "2i", 0.1472, 0.4847, 0.6973], ["H", "2i", 0.1331, 0.7131, 0.4523], ["H", "2i", 0.2124, 0.7076, 0.8154], ["H", "2i", 0.1874, 0.3122, 0.9105], ["H", "2i", 0.242, 0.2598, 0.4993], ["H", "2i", 0.3915, 0.8155, 0.4884], ["H", "2i", 0.4327, 0.5167, 0.192], ["H", "2i", 0.4652, 0.1958, 0.2763], ["H", "2i", 0.4535, 0.5201, 0.3302], ["H", "2i", 0.4667, 0.0996, 0.1272], ["O", "2i", 0.2961, 0.9871, 0.3792], ["N", "2i", 0.0699, 0.4501, 0.1097], ["N", "2i", 0.2289, 0.5494, 0.0672], ["N", "2i", 0.3538, 0.8881, 0.201], ["N", "2i", 0.4087, 0.6054, 0.9388], ["N", "2i", 0.4675, 0.7842, 0.0284]], "relaxed_in": "r²SCAN+rVV10", "starting_structure": "a measured one from the Crystallography Open Database"}, "ground_state": {"method": "r²SCAN+rVV10", "program": "dft", "energy_above_hull_meV_per_atom": 449, "magnetic_order": "none"}, "notes_on_the_results": {"notes": ["Electrons, whose edge lies at the zone-boundary point k = (0, 0.5, −0.5): 4.31 mₑ along a, 140 at 29° from b and 250 at 14° from the normal to the ab plane, with a harmonic mean of 12.3. Their density-of-states mass, with all bands and valleys, is 10.2 mₑ. At the edge's own wavevector, the next band lies 0.08 eV higher. Among the states within 0.1 eV of the edge, that vertical distance falls to about 0.02 eV.", "Holes, whose edge lies at the zone-boundary point k = (0, 0, 0.5): 10.2 mₑ at 13° from [1−10], 25.1 at 9° from the normal to the ab plane and 84 at 20° from the normal to the bc plane, with a harmonic mean of 20.0. Their density-of-states mass, with all bands and valleys, is 10.5 mₑ. At the edge's own wavevector, the next band lies 0.16 eV lower. Among the states within 0.1 eV of the edge, that vertical distance falls to about 0.01 eV.", "The remaining notes are on the crystal's structure and ground state.", "Its volume ends 7% smaller than in the measured structure from which it began. The calculation leaves out thermal and zero-point expansion."], "on_the_method": {"known_error": "We have no test on crystals of molecules or on bands as narrow as its electrons' and holes', whose masses depend strongly on the functional, and whose real carriers often hop as small polarons."}}, "run_times": {"this_property": ["r²SCAN+rVV10 single point with band energies, 4 runs (68 atoms, 18 k-points): from 58 s (bands at 46 k-points) to 2.0 min (bands at 320 k-points) on 16 vCPUs (Intel Xeon), summing to 5.8 min.", "BoltzTraP2, band interpolation and Boltzmann transport (68 atoms, 9 bands, 256 irreducible k-points): 4 s on 4 vCPUs (AMD EPYC).", "Together these used 92 vCPU-minutes."]}}